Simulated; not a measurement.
{"formula": "MnPdPt4As", "space_group": "P4/mmm", "property": "plasma frequency and Fermi velocity", "method": {"name": "r²SCAN", "program": "The DFT code and BoltzTraP2 26.3.1", "known_error": "In our tests on 28 metals, its plasma frequencies missed the measured ones by 13% in the median and were mostly too high, most of all in the magnets Fe and FeSn, at 1.7 and 2.6 times the measured."}, "notes": ["BoltzTraP2 interpolated the bands from 450 irreducible k-points. The sums over the Fermi surface are at 300 K, without spin–orbit coupling. The plasma frequency is Drude's, unscreened. All electrons are taken to have one mean free path λ, which isn't calculated. Correlations that make electrons heavier are left out.", "These are the figures of the magnetic order that is given, and can change much with that order.", "The remaining notes are on the crystal's structure and ground state.", "r²SCAN can give a metal moments that are too large, or that the real one lacks, and can choose the wrong order."], "structure": {"cell": {"a": 3.948, "c": 7.069}, "sites": [["Mn", "1a", 0, 0, 0], ["Pd", "1c", 0.5, 0.5, 0], ["Pt", "4i", 0, 0.5, 0.2777], ["As", "1d", 0.5, 0.5, 0.5]], "relaxed_in": "r²SCAN", "starting_structure": "a calculated one from the Open Quantum Materials Database"}, "values": {"plasma_frequency_eV": 5.16, "rms_fermi_velocity_1e5_m_per_s": 7.34, "resistivity_times_mean_free_path_1e-16_ohm_m2": 14.4, "lowest_plasma_frequency_eV": 5.08, "highest_plasma_frequency_eV": 5.31, "resistivity_times_mean_free_path_along_best_axis_1e-16_ohm_m2": 14.3, "resistivity_times_mean_free_path_along_worst_axis_1e-16_ohm_m2": 14.4, "spin_polarisation_of_current_percent": 40}, "ground_state": {"method": "r²SCAN", "program": "dft", "energy_above_hull_meV_per_atom": 17, "magnetic_order": "ferromagnetic"}, "notes_on_the_results": {"notes": ["The plasma frequency is 5.08 eV in the ab plane and 5.31 along c, with a root mean square of 5.16.", "The resistivity times λ is 14.4 × 10⁻¹⁶ Ω m² in the ab plane and 14.3 along c, with a harmonic mean of 14.4.", "The mean plasma frequency is 4.31 eV for the majority spin and 2.84 eV for the minority spin, which add in squares. In these sums the two spins have 0.19 and 0.11 states per eV and atom, with root-mean-square velocities of 7.66 and 6.74 × 10⁵ m/s. With one relaxation time, the current's spin polarisation is 40%, in favour of the majority spin."]}, "run_times": {"this_property": ["r²SCAN single point with band energies, 5 runs (7 atoms, 784 k-points, spin-polarised): from 13 s (bands at 75 k-points) to 22 s (bands at 320 k-points) on 16 vCPUs (AMD EPYC), summing to 92 s.", "BoltzTraP2, band interpolation and Boltzmann transport, 3 runs (7 atoms): from 12 s (11 bands, 450 irreducible k-points) to 13 s (10 bands, 192 irreducible k-points) on 4 vCPUs (AMD EPYC), summing to 38 s.", "Together these used 27 vCPU-minutes."]}}